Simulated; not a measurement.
{"film": "amorphous La₂Hf₂O₇", "gas": "H₂O", "bond": "La–O", "reaction": "La–O + H₂O → La–OH + H–O", "method": "Plane-wave PAW DFT in VASP 6.6.1, at Γ, in fixed periodic cells with one molecule and no spin. The learned potential PET-MAD, with D3(BJ), proposed paths from each bond's roomiest sides, chose the bonds that DFT repeats, and chose the optimiser's steps. r²SCAN+rVV10 converged every minimum and saddle on its own forces at 400 eV, and relaxed down both sides of each saddle. Vibrations, and the energies that an outcome or a doubt quotes, are also at those settings. The other energies are single points at those structures, at 600 eV and with harder PAW datasets for most non-metals, in r²SCAN+rVV10, r²SCAN, rev-vdW-DF2 and PBE0-D3(BJ), of which the last three may prefer other structures. The top and the products were also tried as a triplet and with opposed spins, in r²SCAN+rVV10.", "cells": "The film is modelled by 6 periodic cells, with no surface, which were chosen from 8 for a low energy and a wide gap. First the learned potential PET-MAD-S 1.6 quenched them from the melt at a median of about 80 K/ps, with springs to keep hot anions from pairing. r²SCAN, in an earlier build of our DFT code, then aged each by keeping whichever of over 100 local disturbances lowered it, and r²SCAN+rVV10 relaxed it to zero stress. This record uses 2 of them, with their atoms relaxed again in VASP.", "atoms_in_a_cell": {"Hf": 20, "La": 20, "O": 70}, "check_against_measurements": "These reactions missed our check against the literature, which is thin, and covers only H₂O and H₂ at Si–O, Ge–O, Si–Si and Si–N. With zero-point energies, r²SCAN+rVV10's lowest energies of reaction were 0.5 to 1.6 eV under four measured enthalpies, in silica, a sodium silicate and amorphous silicon, with one sign right. That mean error of 1.1 eV, or 530% of their size, misses both our first mark of 35% and the looser 0.3 eV that replaced it. Looking afterwards, we found each measured value between our lowest and typical ones, so these quickly made cells' most strained bonds are probably weaker than those that such measurements see. Only two of three measured orders were right, as H₂ came out harder to free from silicon than from its nitride. Two barriers met their mark of 25% on average, which says little: H₂'s release from silicon was 36% too high, and SiO₂'s typical barrier for H₂O matched a value that a model only extrapolates from the growth of cracks.", "known_errors": "In 14 such reactions of small molecules, all four functionals put the top too low against CCSD(T), by 0.16 to 0.23 eV on average (12 to 18%). So their agreement doesn't bound the error, and a rate may be 10³ to 10⁴ times too high at 25 °C, though tunnelling would raise the true one. Their energies of reaction were 0.03 to 0.05 eV off (4 to 8%). At 26 bonds in films, none of them a sulphide or selenide, our second DFT code agreed in r²SCAN+rVV10 to about 0.01 eV (1 to 2%). So did a 2×2×2 mesh, but for In₂O₃ and silicon's Si–Si, where it was 0.05 to 0.08 eV higher (3 to 13%). The search can miss the molecule's lowest pose near a bond, which leaves a barrier too low. The rest is by the learned potential. In a cell twice as wide, tops moved by 0.05 eV on average (3%) and products by 0.08 eV (13%), mostly down. The choice of random bonds leaves a typical value unsure by about 0.2 eV (11% of a top, and 27% of an energy of reaction), and a lowest value depends on these cells' few most strained bonds. The search is less sure in a film with a metal. In three of six such cases, twice the effort found a top or products 0.3 to 0.4 eV lower (about half the lowest values' mean size). It moved medians by up to 0.4 eV (45% of their mean size) for H₂O, and by up to 1.9 eV (160%) for HBr in Al₂O₃, so a large molecule's typical values in a dense film mean little.", "definitions": "The molecule H–Y splits across one of the film's bonds M–X, to give M–Y and X–H. Here M is La, X is O, and Y is the molecule's O. At a metal, Y usually ends among several cations, of which M is only one and needn't be the nearest, so a film's different bonds can give much the same products. Energies over the free gas include the strain of making room in a cell of fixed volume, which a surface would spare, and which can outweigh the bonds' own energies in a dense film or for a large molecule. The molecule reacts alone, inside the film. A second molecule, a surface, a charge or a radical can lower the barrier greatly. Other reactions, as where H goes to an atom that isn't bonded to M, weren't searched, and may be easier or end lower. These products too may lie lower once they have moved further apart. The top is the path's highest saddle, and the barrier counts from the lowest minimum found before it, which is usually the intact molecule near the bond or bound to M. Its way through the film to that minimum isn't included, and may be the slower step. The potential also proposed other forms of the molecule and of the products near the path's two ends, and the ways between those and the path weren't followed. The energy of reaction is that of the products' lowest form found. Where the film relaxed lower once the gas was taken away, energies count from that. Rates are for one bond, by harmonic transition-state theory, with no tunnelling or back reaction. Only the molecule, M, X and X's own H vibrate, none more softly than 60 cm⁻¹. A prefactor goes with the barrier as given, and so holds the zero-point term. The rate at 1 bar is the rate once there times the chance that a molecule is there, in equilibrium with an ideal gas, and free energies have each gas at 1 bar. The film needn't last at these temperatures.", "search": "The cells have 270 such bonds. The potential searched 16 at random, and 16 more whose tops or products were their cell's lowest in a quicker look at the rest. At the random ones it found a saddle at 9, products that didn't last at 2, the molecule falling apart once it was put there at 2, no path at 1, the molecule splitting at another bond first at 1 and other bonds reacting too or instead at 1. Those counts aren't DFT's.", "summary_eV": {"the lowest top over the free gas": {"r²SCAN+rVV10": -0.97, "r²SCAN": -0.7, "rev-vdW-DF2": -0.75, "PBE0-D3(BJ)": -0.91, "note": "M and X stay bonded. It isn't known whether the film goes back to what it was once the gas is taken away."}, "the barrier at the bond with the lowest top": {"r²SCAN+rVV10": 0.08, "r²SCAN": 0.08, "rev-vdW-DF2": 0.07, "PBE0-D3(BJ)": 0.1, "note": "M and X stay bonded. It isn't known whether the film goes back to what it was once the gas is taken away."}, "the lowest energy of reaction": {"r²SCAN+rVV10": -1.83, "r²SCAN": -1.55, "rev-vdW-DF2": -1.55, "PBE0-D3(BJ)": -1.77, "note": "M and X stay bonded. It isn't known whether the film goes back to what it was once the gas is taken away."}, "a typical barrier": {"note": "None is given at a metal, where it would mostly measure dragging a bound molecule from another cation to a crowded bond."}}, "methods_agree_on": {"the sign of the lowest energy of reaction": true, "the order of the bonds' tops": true, "the order of their energies of reaction": true}, "bonds": [{"cell": 1, "atoms_M_and_X": [35, 91], "chosen_for": "being typical", "no_result": "r²SCAN+rVV10 gave no result here. The search hadn't ended after 40 DFT calculations."}, {"cell": 1, "atoms_M_and_X": [37, 47], "chosen_for": "being typical", "no_result": "r²SCAN+rVV10 gave no result here. The search hadn't ended after 40 DFT calculations."}, {"cell": 1, "atoms_M_and_X": [38, 75], "chosen_for": "low products", "outcome": "The path has one saddle. With the final settings and zero-point energies next to no barrier is left, so it has no rate. M and X stay bonded in the products.", "over_the_free_gas_and_the_bare_film_eV": {"before the top": {"r²SCAN+rVV10": -0.32, "r²SCAN": -0.04, "rev-vdW-DF2": -0.11, "PBE0-D3(BJ)": -0.3}, "top": {"r²SCAN+rVV10": -0.2, "r²SCAN": 0.08, "rev-vdW-DF2": 0.0, "PBE0-D3(BJ)": -0.15}, "products": {"r²SCAN+rVV10": -1.83, "r²SCAN": -1.55, "rev-vdW-DF2": -1.55, "PBE0-D3(BJ)": -1.77}}, "barrier_eV": {"r²SCAN+rVV10": 0.12, "r²SCAN": 0.12, "rev-vdW-DF2": 0.11, "PBE0-D3(BJ)": 0.15}, "r²SCAN+rVV10": {"zero-point_energies_to_add_eV": {"before the top": 0.13, "top": 0.0, "products": 0.11}, "top's_imaginary_wavenumber_with_the_rest_of_the_film_held_per_cm": 269, "bare_film": {"M's_neighbours_Å": "O 2.35, O 2.38, O 2.43, O 2.50, O 2.53, O 2.55, O 2.97", "X's_neighbours_Å": "Hf 2.04, Hf 2.06, La 2.50", "angles_at_X_from_M_degrees": [105, 108], "distances_Å": {"M–X": 2.5}, "Bader_charges": {"M": 2.16, "X": -1.32}, "gap_at_Γ_eV": {"r²SCAN+rVV10": 4.2, "PBE0-D3(BJ)": 5.87}}, "before the top": {"distances_Å": {"M–X": 2.74, "M–Y": 2.49, "Y–H": 1.01, "X–H": 2.23}, "Bader_charges": {"M": 2.18, "X": -1.3, "Y": -1.34, "H": 0.66}, "Y's_neighbours_Å": "H 1.00, H 1.01, La 2.49, La 2.49", "other_bonds_changed": {"made": {"La–O(Y)": 1}, "parted": {"La–O": 2}}, "gap_at_Γ_eV": {"r²SCAN+rVV10": 4.22, "PBE0-D3(BJ)": 6.04}}, "top": {"distances_Å": {"M–X": 2.97, "M–Y": 2.47, "Y–H": 1.19, "X–H": 1.21}, "Bader_charges": {"M": 2.16, "X": -1.35, "Y": -1.31, "H": 0.64}, "other_bonds_changed": {"made": {"La–O(Y)": 1}}, "gap_at_Γ_eV": {"r²SCAN+rVV10": 3.93, "PBE0-D3(BJ)": 5.84}}, "products": {"distances_Å": {"M–X": 2.71, "M–Y": 2.65, "Y–H": 3.6, "X–H": 1.0}, "Bader_charges": {"M": 2.17, "X": -1.4, "Y": -1.37, "H": 0.65}, "Y's_neighbours_Å": "H 0.99, Hf 2.20, Hf 2.25, La 2.65", "other_bonds_changed": {"made": {"Hf–O(Y)": 2, "La–O": 1}, "parted": {"Hf–O": 1, "La–O": 1}}, "gap_at_Γ_eV": {"r²SCAN+rVV10": 4.21, "PBE0-D3(BJ)": 6.11}}, "atoms_about_M_at_the_top_Å": "La(M) 0.00 0.00 0.00; O 0.23 -2.30 -0.65; O -2.30 -0.32 -0.62; O 2.14 0.92 0.72; O -1.15 -0.48 2.10; O(Y) -0.12 -0.41 -2.43; O -0.57 2.34 -0.97; H(H) 0.97 0.07 -2.42; O 1.53 -1.63 1.74; O(X) 1.82 0.90 -2.17; H -0.65 0.29 -2.88; La -1.65 -2.37 -2.03; Hf 3.23 1.74 -0.93; Hf 0.72 2.56 -2.88; O 2.39 -2.09 -2.82; O 4.23 -0.05 -0.65; O 2.07 3.44 -1.50; O -2.75 -0.25 -3.51; O -0.49 1.56 -4.24; O -0.30 -1.83 -4.80; O 2.00 0.25 -4.94", "rates": {"25 °C": {"free_energy_of_reaction_eV": -1.27}, "400 °C": {"free_energy_of_reaction_eV": -0.61}, "900 °C": {"free_energy_of_reaction_eV": 0.23}}}, "doubts": ["It isn't known whether the film goes back to what it was once the gas is taken away."]}, {"cell": 2, "atoms_M_and_X": [23, 80], "chosen_for": "a low top", "no_result": "r²SCAN+rVV10 gave no result here. The products didn't come to rest."}, {"cell": 2, "atoms_M_and_X": [25, 58], "chosen_for": "a low top", "no_result": "r²SCAN+rVV10 gave no result here. The molecule split at another bond first."}, {"cell": 2, "atoms_M_and_X": [29, 69], "chosen_for": "being typical", "no_result": "r²SCAN+rVV10 gave no result here. The search hadn't ended after 53 DFT calculations."}, {"cell": 2, "atoms_M_and_X": [33, 84], "chosen_for": "a low top", "outcome": "The path has one saddle. With the final settings and zero-point energies next to no barrier is left, so it has no rate. M and X stay bonded in the products.", "over_the_free_gas_and_the_bare_film_eV": {"before the top": {"r²SCAN+rVV10": -1.04, "r²SCAN": -0.77, "rev-vdW-DF2": -0.82, "PBE0-D3(BJ)": -1.01}, "top": {"r²SCAN+rVV10": -0.97, "r²SCAN": -0.7, "rev-vdW-DF2": -0.75, "PBE0-D3(BJ)": -0.91}, "products": {"r²SCAN+rVV10": -1.33, "r²SCAN": -1.06, "rev-vdW-DF2": -1.08, "PBE0-D3(BJ)": -1.26}}, "barrier_eV": {"r²SCAN+rVV10": 0.08, "r²SCAN": 0.08, "rev-vdW-DF2": 0.07, "PBE0-D3(BJ)": 0.1}, "r²SCAN+rVV10": {"zero-point_energies_to_add_eV": {"before the top": 0.11, "top": 0.0, "products": 0.1}, "top's_imaginary_wavenumber_with_the_rest_of_the_film_held_per_cm": 513, "bare_film": {"M's_neighbours_Å": "O 2.38, O 2.42, O 2.44, O 2.44, O 2.55, O 2.78", "X's_neighbours_Å": "Hf 2.00, La 2.26, La 2.42", "angles_at_X_from_M_degrees": [104, 131], "distances_Å": {"M–X": 2.42}, "Bader_charges": {"M": 2.21, "X": -1.3}, "gap_at_Γ_eV": {"r²SCAN+rVV10": 4.23, "PBE0-D3(BJ)": 6.05}}, "before the top": {"distances_Å": {"M–X": 2.53, "M–Y": 2.94, "Y–H": 1.02, "X–H": 1.61}, "Bader_charges": {"M": 2.19, "X": -1.32, "Y": -1.36, "H": 0.65}, "Y's_neighbours_Å": "H 1.01, H 1.02, Hf 2.45, La 2.88, La 2.94", "other_bonds_changed": {"made": {"Hf–O": 1, "Hf–O(Y)": 1, "La–O": 1, "La(M)–O": 1, "La–O(Y)": 1}, "parted": {"La(M)–O": 1, "La–O": 1}}, "gap_at_Γ_eV": {"r²SCAN+rVV10": 4.3, "PBE0-D3(BJ)": 6.19}}, "top": {"distances_Å": {"M–X": 2.57, "M–Y": 2.86, "Y–H": 1.2, "X–H": 1.25}, "Bader_charges": {"M": 2.19, "X": -1.33, "Y": -1.34, "H": 0.62}, "other_bonds_changed": {"made": {"Hf–O": 1, "Hf–O(Y)": 1, "La–O": 1, "La(M)–O": 1, "La–O(Y)": 1}, "parted": {"La(M)–O": 1, "La–O": 1}}, "gap_at_Γ_eV": {"r²SCAN+rVV10": 4.43, "PBE0-D3(BJ)": 6.18}}, "products": {"distances_Å": {"M–X": 2.64, "M–Y": 2.59, "Y–H": 2.31, "X–H": 0.98}, "Bader_charges": {"M": 2.21, "X": -1.35, "Y": -1.36, "H": 0.64}, "Y's_neighbours_Å": "H 0.98, Hf 2.27, La 2.54, La 2.59", "other_bonds_changed": {"made": {"Hf–O(Y)": 1, "La–O(Y)": 1}, "parted": {"La(M)–O": 1}}, "gap_at_Γ_eV": {"r²SCAN+rVV10": 4.31, "PBE0-D3(BJ)": 6.18}}, "atoms_about_M_at_the_top_Å": "La(M) 0.00 0.00 0.00; O 1.20 0.38 2.00; O -0.71 1.31 -1.85; O -1.68 -0.28 1.75; O 2.31 0.35 -0.75; O(X) -1.65 -1.91 -0.45; H(H) -0.80 -2.43 0.30; O -0.73 2.37 0.99; O(Y) 0.03 -2.62 1.15; O -3.44 0.15 -0.58; Hf -3.15 -1.26 0.85; H -0.51 -3.05 1.85; O 0.74 -3.32 -1.26; La 1.70 -1.54 3.19; O 2.68 -2.58 1.39; Hf 1.79 -3.93 0.24; La -2.61 -2.51 -2.53; O -3.58 -3.34 0.93; O -1.45 -3.97 3.06; O 0.79 -5.26 1.36", "rates": {"25 °C": {"free_energy_of_reaction_eV": -0.77}, "400 °C": {"free_energy_of_reaction_eV": -0.13}, "900 °C": {"free_energy_of_reaction_eV": 0.67}}}, "doubts": ["It isn't known whether the film goes back to what it was once the gas is taken away."]}, {"cell": 2, "atoms_M_and_X": [34, 89], "chosen_for": "being typical", "no_result": "r²SCAN+rVV10 gave no result here. The products didn't come to rest."}, {"cell": 2, "atoms_M_and_X": [38, 105], "chosen_for": "being typical", "no_result": "r²SCAN+rVV10 gave no result here. The search hadn't ended after 15 DFT calculations."}, {"cell": 2, "atoms_M_and_X": [39, 101], "chosen_for": "being typical", "no_result": "r²SCAN+rVV10 gave no result here. The search hadn't ended after 80 DFT calculations."}], "run_times": ["a relaxation of the film alone, in VASP, with no result: 7,528 s on 16 vCPUs (Intel Xeon).", "r²SCAN+rVV10 relaxation of the film alone, in VASP, 2 runs (110 atoms): 914 to 8,326 s each on 16 vCPUs (AMD EPYC).", "a search for the reaction's paths with the learned potential PET-MAD and D3(BJ), 2 runs (113 atoms): 7,438 to 8,749 s each on 8 vCPUs (AMD EPYC).", "r²SCAN+rVV10 search for the saddle and its two sides, in VASP, with the learned potential PET-MAD choosing the steps, 10 runs (113 atoms): 3,941 to 30,001 s each on 16 vCPUs (AMD EPYC, Intel Xeon).", "r²SCAN+rVV10 relaxation of the products, in VASP, with the learned potential PET-MAD choosing the steps, 10 runs (113 atoms): 724 to 15,758 s each on 16 vCPUs (AMD EPYC).", "single points in r²SCAN+rVV10, then rev-vdW-DF2, then r²SCAN, then PBE0-D3(BJ), in VASP, 9 runs (3 to 113 atoms): 158 to 21,454 s each on 16 vCPUs (AMD EPYC, Intel Xeon).", "r²SCAN+rVV10 vibrations of the reacting atoms, by finite differences, in VASP, 8 runs (110 to 113 atoms): 3,392 to 20,547 s each on 16 vCPUs (AMD EPYC, Intel Xeon).", "r²SCAN+rVV10 single points with no spin, opposed spins and as a triplet, in VASP, 3 runs (113 atoms): 4,238 to 9,828 s each on 16 vCPUs (AMD EPYC).", "r²SCAN+rVV10 relaxation of the film once the gas is taken out, in VASP, with the learned potential PET-MAD choosing the steps, 2 runs (110 atoms): 11,719 to 20,076 s each on 16 vCPUs (AMD EPYC).", "single points with other spins, in VASP, with no result as it passed its time limit: 10,804 s on 16 vCPUs (Intel Xeon).", "r²SCAN+rVV10 single points with no spin, opposed spins and as a triplet, in VASP (113 atoms): 5,773 s on 32 vCPUs (AMD EPYC).", "r²SCAN+rVV10 relaxation and vibrations of the free gas, in VASP (3 atoms): 507 s on 16 vCPUs (Intel Xeon)."]}